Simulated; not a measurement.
{"conductor": "MoSi2 (C11b)", "space_group": "I4/mmm (139)", "shape": "a free-standing (110) film", "atoms_in_the_bare_cut's_repeat": "Mo8Si16", "cover_on_the_upper_face": "N", "nominal_thickness_nm_at_r²SCAN's_lattice": 1.81, "series": ["The (110) films of MoSi2 (C11b), with N on the upper face", "Covers on the 1.81 nm (110) film of MoSi2 (C11b)"], "about": "The ballistic conductance counts the channels that are open along the current, with the atoms at rest. It's the most that this perfect periodic structure could pass, with ideal contacts, and isn't a resistivity: a real line conducts far less once it's longer than a mean free path, and roughness can scatter its surface's states most.", "method": "Plane-wave PAW DFT in VASP, in r²SCAN, PBEsol and RPBE, at 450 eV, with the datasets N, Si and Mo_pv, about 13 Å of vacuum and no dipole correction. The structure is r²SCAN's, and in PBEsol and RPBE it's scaled evenly to that method's own bulk volume, without being relaxed again. The self-consistent run, which gives the work function, has a Gaussian smearing of 0.06 eV, and k-points that span 60 Å or more. In its fixed potential we took the bands and their slopes at 1322 k-points in r²SCAN, on a mesh that is 2 times as fine near the Fermi level. Our own script then continued each level linearly across its cell of that mesh, found the chemical potential at 300 K, and averaged the number of open channels over the electrons' energies. The bulk's values are calculated likewise, along the same direction. The nominal thickness is that of a layer that holds the conductor's atoms at the bulk's mean volume for an atom. The adsorption energy is over the bare film and half of a molecule of N2, at 0 K and with no zero-point energy, so a negative one binds. 1 fΩ m² is 10⁻¹⁵ Ω m², and one quantum is 77.5 µS.", "structure_found_by": "It's a flat cut through the crystal. It keeps r²SCAN's bulk lattice along its plane, in the shortest repeat. PBEsol relaxed all its atoms, both as cut and from a shaken start with no symmetry. The shaken one ended no lower, to within 8 meV, so r²SCAN then relaxed the other. Longer repeats and other packings weren't searched, so it needn't be the lowest form, and a real film might reconstruct or break up. One N atom in each repeat was then set on the upper face at 6 places in turn, and the whole film was shaken and relaxed in PBEsol. Those ended up to 1.48 eV apart, and r²SCAN relaxed the lowest, in any symmetry that it nearly had and that cost it no energy. It did the same for the next that was over 0.02 eV higher, and this is the lower of the two. Other coverages, other orders and starts beneath the face weren't tried. The cover has one atom in each repeat of the bare film, or 5.6 per nm². It's perfectly ordered, so it changes the bands but scatters nothing. Its atoms lie 4.5 Å apart, in rows that are 3.9 Å apart and run at 60° to [1-1-1] and 60° to [1-10]. r²SCAN's relaxation has 0.1 eV of smearing, and k-points that span 40 Å or more. With those it also tried a start with parallel moments and one with mixed signs. No moment of 0.1 μB stayed that lowers the cell by 3 meV, so the final runs start with no spin.", "tests": "Our sums gave free electrons' exact conductance within 1% in one, two and three dimensions, but they can miscount at a node or a small gap, usually upwards, unless the mesh there is very fine. Several metals' bulk conductances are within about 1% of those that a second code, our DFT code, gave by another method, and CoSi's and CuAl2's within 3%. A finer mesh moved most tested bulks' by at most about 1%. In seven films, of Cu, Ru, Mo, NiAl, MoP, CoSi and NbAs, a cutoff of 600 eV, 5 Å more vacuum, denser k-points or a finer mesh for the bands moved r²SCAN's conductance by at most 1.1%, its excess energy by 0.4% and its work function by 0.03 eV (0.7%). ", "lab_check": "The conductance hasn't been checked against measurements. The work functions missed our check, on 24 clean faces of ten elements, in films of 1.5 nm or more, against Derry, Kern and Worth's recommended values (as arXiv:1902.07811 quotes them). On average r²SCAN's were 0.28 eV (5.9%) off, PBEsol's 0.20 eV (4.2%) and RPBE's 0.41 eV (8.7%), mostly too low, where our mark was 5%. Their changes between faces were 38 to 43% off, against a mark of 35%, though about 89% had the right sign.", "results": {"r²SCAN": {"ballistic_conductance_along": {"[1-1-1]": {"in_quanta_of_2e2_over_h_per_nm_of_width": 4.9, "per_area_of_the_cross_section_per_fOhm_m2": 0.209, "the_bulk's_per_fOhm_m2": 0.135, "over_the_bulk's": 1.55, "over_the_bare_film's": 0.766, "quanta_with_the_chemical_potential_shifted_by_eV": {"-0.2": 3.83, "-0.1": 3.96, "+0.1": 5.26, "+0.2": 5.2}, "conductivity_over_the_bulk's_if_all_states_had_one_lifetime": 0.8}, "[1-10]": {"in_quanta_of_2e2_over_h_per_nm_of_width": 5.09, "per_area_of_the_cross_section_per_fOhm_m2": 0.218, "the_bulk's_per_fOhm_m2": 0.113, "over_the_bulk's": 1.93, "over_the_bare_film's": 0.823, "quanta_with_the_chemical_potential_shifted_by_eV": {"-0.2": 3.39, "-0.1": 3.55, "+0.1": 5.84, "+0.2": 5.85}, "conductivity_over_the_bulk's_if_all_states_had_one_lifetime": 0.874}}, "density_of_states_at_the_chemical_potential_per_eV_and_atom_of_the_conductor": 0.269, "the_bulk's_density_of_states": 0.0679, "mean_of_the_two_faces'_work_functions_eV": 4.51, "adsorption_energy_eV_per_atom": -0.62}, "PBEsol": {"lengths_scaled_by": 0.9975, "ballistic_conductance_along": {"[1-1-1]": {"in_quanta_of_2e2_over_h_per_nm_of_width": 5.43, "per_area_of_the_cross_section_per_fOhm_m2": 0.233, "the_bulk's_per_fOhm_m2": 0.156, "over_the_bulk's": 1.5, "over_the_bare_film's": 0.743, "quanta_with_the_chemical_potential_shifted_by_eV": {"-0.2": 4.14, "-0.1": 4.41, "+0.1": 5.55, "+0.2": 5.64}, "conductivity_over_the_bulk's_if_all_states_had_one_lifetime": 0.813}, "[1-10]": {"in_quanta_of_2e2_over_h_per_nm_of_width": 5.86, "per_area_of_the_cross_section_per_fOhm_m2": 0.251, "the_bulk's_per_fOhm_m2": 0.122, "over_the_bulk's": 2.06, "over_the_bare_film's": 0.766, "quanta_with_the_chemical_potential_shifted_by_eV": {"-0.2": 3.58, "-0.1": 3.94, "+0.1": 6.19, "+0.2": 6.15}, "conductivity_over_the_bulk's_if_all_states_had_one_lifetime": 1.03}}, "density_of_states_at_the_chemical_potential_per_eV_and_atom_of_the_conductor": 0.284, "the_bulk's_density_of_states": 0.0801, "mean_of_the_two_faces'_work_functions_eV": 4.6, "adsorption_energy_eV_per_atom": -0.64}, "RPBE": {"lengths_scaled_by": 1.0085, "ballistic_conductance_along": {"[1-1-1]": {"in_quanta_of_2e2_over_h_per_nm_of_width": 5.14, "per_area_of_the_cross_section_per_fOhm_m2": 0.218, "the_bulk's_per_fOhm_m2": 0.145, "over_the_bulk's": 1.5, "over_the_bare_film's": 0.75, "quanta_with_the_chemical_potential_shifted_by_eV": {"-0.2": 4.03, "-0.1": 4.18, "+0.1": 5.38, "+0.2": 5.45}, "conductivity_over_the_bulk's_if_all_states_had_one_lifetime": 0.8}, "[1-10]": {"in_quanta_of_2e2_over_h_per_nm_of_width": 5.33, "per_area_of_the_cross_section_per_fOhm_m2": 0.226, "the_bulk's_per_fOhm_m2": 0.116, "over_the_bulk's": 1.95, "over_the_bare_film's": 0.786, "quanta_with_the_chemical_potential_shifted_by_eV": {"-0.2": 3.48, "-0.1": 3.68, "+0.1": 5.89, "+0.2": 5.98}, "conductivity_over_the_bulk's_if_all_states_had_one_lifetime": 0.933}}, "density_of_states_at_the_chemical_potential_per_eV_and_atom_of_the_conductor": 0.291, "the_bulk's_density_of_states": 0.0802, "mean_of_the_two_faces'_work_functions_eV": 4.4, "adsorption_energy_eV_per_atom": -0.21}}, "agreement_on_the_conductance_per_area": {"[1-1-1]": {"range_across_methods_as_percent_of_their_mean": 11, "it_is": "above the bulk's in every method"}, "[1-10]": {"range_across_methods_as_percent_of_their_mean": 14, "it_is": "above the bulk's in every method"}}, "inside_the_film": {"about": "In r²SCAN. The shares of the conductance along [1-1-1] weigh each state by its projections on the atoms' spheres, which favour d orbitals.", "layers": 8, "spacings_of_the_top_layers_in_the_bulk_and_here_A": [[2.265, 2.218], [2.265, 2.274], [2.265, 2.265]], "the_cover": {"atoms_per_nm2": 5.6, "height_over_the_conductor's_highest_atom_A": 0.93, "bonds_within_1.25_times_its_shortest_A": {"Si": [1.72, 1.72]}, "percent_of_the_conductance": 3.5}, "percent_of_the_conductance_by_layer_from_the_top": [["MoSi2", 19.0], ["MoSi2", 5.7], ["MoSi2", 4.7], ["MoSi2", 5.1], ["MoSi2", 5.8], ["MoSi2", 7.0], ["MoSi2", 8.8], ["MoSi2", 40.4]]}, "structure_in_r²SCAN": {"repeat_A": [[4.5187, 0.0, 0.0], [2.2478, 3.9199, 0.0]], "currents'_directions": {"[1-1-1]": [1.0, 0.0, 0.0], "[1-10]": [0.501, -0.865, 0.0]}, "atoms_A": [["Si", 1.079, 0.628, 7.545], ["Si", 5.645, 3.272, 7.545], ["Mo", 3.362, 1.95, 7.63], ["Si", 4.474, 2.594, 9.778], ["Si", 2.251, 1.306, 9.778], ["Mo", -0.021, -0.01, 9.826], ["Si", 1.098, 0.638, 12.062], ["Si", 5.627, 3.262, 12.062], ["Mo", 3.362, 1.95, 12.076], ["Si", 4.478, 2.597, 14.326], ["Si", 2.246, 1.303, 14.326], ["Mo", -0.021, -0.01, 14.34], ["Si", 1.094, 0.636, 16.593], ["Si", 5.63, 3.264, 16.593], ["Mo", 3.362, 1.95, 16.605], ["Si", 4.477, 2.598, 18.857], ["Si", 2.247, 1.303, 18.857], ["Mo", -0.021, -0.01, 18.874], ["Si", 1.098, 0.637, 21.135], ["Si", 5.626, 3.264, 21.135], ["Mo", 3.362, 1.95, 21.138], ["Si", 4.379, 2.701, 23.38], ["Si", 2.345, 1.199, 23.38], ["Mo", -0.021, -0.01, 23.303], ["N", 1.103, 1.95, 24.31]]}, "run_times": ["r²SCAN relaxation of a bulk crystal, in VASP, 2 runs (3 atoms): 66 to 120 s each on 16 vCPUs (AMD EPYC).", "r²SCAN bands of a bulk crystal, in VASP (3 atoms): 1,870 s on 32 vCPUs (AMD EPYC).", "PBEsol relaxation of a bulk crystal, in VASP, 2 runs (3 atoms): 22 to 82 s each on 16 vCPUs (AMD EPYC).", "PBEsol bands of a bulk crystal, in VASP (3 atoms): 636 s on 32 vCPUs (AMD EPYC).", "RPBE relaxation of a bulk crystal, in VASP, 2 runs (3 atoms): 21 to 88 s each on 16 vCPUs (AMD EPYC).", "RPBE bands of a bulk crystal, in VASP (3 atoms): 575 s on 32 vCPUs (AMD EPYC).", "PBEsol relaxation of a film, in VASP, 10 runs (24 to 25 atoms): 135 to 2,760 s each on 32 vCPUs (AMD EPYC, Intel Xeon).", "r²SCAN relaxation of a film, in VASP, 3 runs (24 to 25 atoms): 1,114 to 4,148 s each on 32 vCPUs (AMD EPYC).", "r²SCAN single point of a film, in VASP, 7 runs (24 to 25 atoms): 448 to 4,608 s each on 32 vCPUs (AMD EPYC, Intel Xeon).", "r²SCAN bands of a film, in VASP, 2 runs (24 to 25 atoms): 8,916 to 18,104 s each on 32 vCPUs (AMD EPYC, Intel Xeon).", "r²SCAN single point of a bulk crystal, in VASP (3 atoms): 159 s on 16 vCPUs (Intel Xeon).", "PBEsol bands of a film, in VASP, 2 runs (24 to 25 atoms): 1,037 to 10,300 s each on 32 vCPUs (AMD EPYC).", "PBEsol single point of a bulk crystal, in VASP (3 atoms): 127 s on 16 vCPUs (AMD EPYC).", "RPBE bands of a film, in VASP, 2 runs (24 to 25 atoms): 1,369 to 8,522 s each on 32 vCPUs (Intel Xeon).", "RPBE single point of a bulk crystal, in VASP (3 atoms): 90 s on 16 vCPUs (Intel Xeon).", "PBEsol relaxation of a film, in VASP, which ended unfinished (25 atoms): 3,876 s on 32 vCPUs (AMD EPYC).", "r²SCAN relaxation of a molecule, in VASP, 2 runs (2 atoms): 21 to 35 s each on 16 vCPUs (AMD EPYC).", "r²SCAN single point of a molecule, in VASP (2 atoms): 20 s on 16 vCPUs (AMD EPYC).", "PBEsol single point of a film, in VASP (24 atoms): 250 s on 32 vCPUs (Intel Xeon).", "PBEsol relaxation of a molecule, in VASP, 2 runs (2 atoms): 8 to 25 s each on 16 vCPUs (AMD EPYC, Intel Xeon).", "PBEsol single point of a molecule, in VASP (2 atoms): 11 s on 16 vCPUs (AMD EPYC).", "RPBE single point of a film, in VASP (24 atoms): 228 s on 32 vCPUs (AMD EPYC).", "RPBE relaxation of a molecule, in VASP, 2 runs (2 atoms): 7 to 18 s each on 16 vCPUs (AMD EPYC, Intel Xeon).", "RPBE single point of a molecule, in VASP (2 atoms): 19 s on 16 vCPUs (AMD EPYC)."]}